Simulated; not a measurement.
{"material": "amorphous SiO₂/largely crystalline HfO₂ with an oxide layer of 50% Al and 50% Dy", "family": "dipole layers between amorphous silica and largely crystalline hafnia", "design": {"dopant": "Al", "codopant": "Dy", "share": 50}, "added_cations_1e14_per_cm2": {"Al": 3.63, "Dy": 3.63}, "method": "Learned potentials made this structure. NEP89 quenched the two films, and PET-MAD relaxed them, and then, with every mass set to 25 u, melted the middle of the stack at 5000 K, held it at 3200 K for 4.5 ps, cooled it to 1400 K in 9 ps and then to 100 K, and relaxed it. r²SCAN in our DFT code at 500 eV (PAW, Γ point, dipole correction) then relaxed it for up to 12 steps, towards 0.12 eV/Å. Atoms tagged 0 stayed where the potentials put them, and those tagged 2 moved as one body. The undoped stacks' and crystalline oxides' values were calculated beforehand in our DFT code, with the same PAW files. A threshold shift is the vacuum step of a blank, which is the same stack with a layer of HfO₂, less this stack's. The learned potential is poor for open 4f shells, so it melted Y in place of Dy, and only the DFT relaxation tells the two apart. There Dy is trivalent, with its 4f electrons held in the core, so their levels are left out of the gap.", "check_against_measurements": "This method missed its check: for six elements, differences between mean shifts were 0.32 V off, where 0.25 was allowed and predicting no change gives 0.44. That supports a large change's direction, and not its size. The other quantities are unchecked. Measured with Al alone, in other stacks: +40 mV for each 10¹⁴/cm² (Suarez-Segovia et al., IEEE Electron Device Letters), and +0.12 V for 0.56 nm of its oxide (Zheng et al., IEEE Transactions on Electron Devices, 2022). Measured with Dy alone, in other stacks: about −0.25 V from a 1 nm cap, of which an unknown share reached the interface (Van Elshocht et al., Journal of Vacuum Science and Technology B 27, 209, 2009).", "limits": "There is no silicon channel, gate metal or fixed charge, and the layer was put at the interface by hand. The potentials have no explicit long-range electrostatics. PET-MAD's energies favour large dipoles more than r²SCAN's do, so it probably exaggerates differences between layers. The slab's free faces can set its gap. The melt's height is fixed by an assumed volume for each oxide, which the added thickness mostly repeats.", "note": "This is one small glass. Its step scatters from glass to glass by 0.6 to 1.2 V, depending on the layer, so only the mean of many is a prediction. A state's shares are as our DFT code divides it among the atoms, and another division would give other shares.", "caution": "Some of these results are doubtful; see the notes after them.", "zero_of_the_shifts": "The blank only adds HfO₂ to HfO₂, which should shift nothing, yet its vacuum step lies 0.26 ± 0.05 V from that of the stack with no layer, for an unknown cause. So the zero of these shifts is unsure by about that much, and those from the blank were mostly more negative than the measured ones. This layer's mean shift is negative from the blank and positive from the stack with no layer, so the calculation doesn't show which way it moves a threshold.", "threshold_shift_of_all_cells_V": {"mean": -0.203, "standard_error": 0.077, "cells": 127, "mean_from_the_stack_with_no_layer": 0.067}, "r2SCAN": {"vacuum_step_hafnia_less_silica_eV": -1.647, "slab_gap_eV": 3.784, "highest_filled_state_shares": {"O": 0.95, "Si": 0.03, "Hf": 0.01, "Al": 0.01, "Dy": 0.0}, "lowest_empty_state_shares": {"O": 0.55, "Si": 0.0, "Hf": 0.45, "Al": 0.0, "Dy": 0.01}, "threshold_shift_V": -0.028, "largest_force_left_eV_per_angstrom": 0.119, "dopants": {"Al": {"effective_coordination_number": 4.16, "oxygen_bond_angstrom": 1.785, "share_of_its_oxygens_on_Si": 0.47, "share_of_its_oxygens_on_Hf": 0.4}, "Dy": {"effective_coordination_number": 5.22, "oxygen_bond_angstrom": 2.249, "share_of_its_oxygens_on_Si": 0.43, "share_of_its_oxygens_on_Hf": 0.57}}, "Si_O_Si_bridges": 41, "oxygens_on_one_Si": 14, "O_O_bonds": 0}, "structure_from_the_learned_potentials": {"cell_angstrom": [10.5, 10.5, 29.0], "elements": "O O O Si O O O Si Si Si O O O O Si O O O O O O O O O O Si Si O O O Si Si O Si O O Si O O O Si Si Si O Si O O Si O O O O O O O O Si O Si O O Si Si O Si O Si Si O Si O O O Hf O O Hf O O Hf O O O Hf O O Hf Hf Hf O O Hf Hf O O O Hf Hf O O O O O O O Hf O Hf Hf Hf O O O O O O O Hf O O Hf O O Hf O Hf O O O Hf Hf O Hf O O O O O O O O Hf Hf O O Al O O Dy O Dy Al Dy Al O O O Dy O O O O Al O", "tags": "10011101101011011000001010011010111000100000101001110010001011000011011122122111111212222111221121222212211112121222111122112111111121211222212111111111111111111111", "positions_angstrom": [[4.459, 7.903, 17.849], [8.244, 7.063, 5.204], [1.873, 1.411, 7.023], [6.657, 2.764, 11.573], [9.916, 5.592, 11.239], [1.43, 3.118, 9.697], [1.326, 9.439, 7.292], [8.254, 5.451, 11.236], [10.344, 2.88, 9.598], [7.905, 9.722, 8.499], [7.828, 2.607, 14.87], [9.821, 8.393, 6.482], [7.716, 6.486, 12.289], [1.605, 3.496, 12.331], [4.308, 3.884, 6.412], [10.494, 6.335, 15.577], [5.919, 3.079, 10.119], [9.495, 9.501, 8.829], [7.973, 9.884, 5.288], [5.726, 4.216, 5.689], [7.394, 2.097, 5.556], [3.8, 10.243, 7.517], [10.09, 4.066, 13.632], [7.485, 3.846, 7.605], [7.667, 5.757, 9.694], [7.238, 3.66, 5.992], [0.405, 1.994, 6.772], [2.66, 1.39, 11.334], [7.812, 3.911, 11.625], [1.698, 5.361, 7.759], [4.493, 6.328, 14.78], [2.68, 9.256, 8.14], [3.643, 3.847, 10.625], [3.134, 10.346, 11.125], [10.02, 2.383, 11.15], [7.784, 0.582, 7.618], [1.443, 4.853, 6.228], [3.001, 4.612, 5.718], [5.888, 2.794, 13.029], [8.394, 4.509, 5.214], [8.338, 4.94, 8.463], [3.43, 1.327, 7.413], [1.965, 6.646, 8.698], [0.536, 7.417, 8.755], [6.4, 10.199, 11.247], [4.382, 4.26, 8.016], [9.448, 4.142, 9.306], [0.031, 8.687, 7.885], [7.431, 8.528, 7.461], [2.554, 9.687, 9.736], [6.818, 9.184, 12.38], [7.061, 1.193, 11.443], [0.649, 3.451, 6.136], [0.347, 5.81, 5.425], [6.953, 9.726, 9.776], [4.195, 2.248, 6.325], [9.213, 5.822, 5.74], [9.158, 5.789, 7.367], [6.341, 2.21, 14.514], [9.852, 1.128, 5.892], [1.951, 6.185, 10.25], [2.374, 2.944, 10.996], [8.248, 0.815, 6.065], [3.086, 7.684, 8.079], [8.273, 8.459, 6.045], [10.147, 2.132, 8.168], [0.645, 6.625, 11.177], [4.515, 3.307, 9.36], [3.798, 1.894, 8.885], [0.06, 2.883, 12.628], [2.353, 9.663, 12.45], [4.742, 10.277, 11.166], [9.204, 1.101, 21.52], [5.281, 9.937, 22.221], [8.029, 1.887, 18.822], [4.007, 2.795, 23.419], [5.48, 6.258, 21.908], [10.129, 9.618, 19.473], [9.54, 7.945, 21.158], [3.086, 4.852, 19.577], [1.496, 3.656, 15.873], [9.733, 6.302, 19.106], [2.08, 6.588, 20.241], [2.9, 7.82, 23.165], [9.908, 8.429, 16.987], [1.112, 4.471, 21.726], [5.374, 2.724, 21.878], [7.834, 1.058, 23.057], [0.442, 6.467, 21.708], [4.655, 9.147, 15.665], [3.05, 1.884, 17.43], [6.637, 0.655, 19.27], [2.66, 4.474, 23.028], [3.461, 9.775, 23.614], [8.985, 3.991, 21.23], [7.231, 7.205, 20.757], [0.042, 2.669, 21.985], [3.707, 1.169, 19.288], [6.079, 8.206, 22.71], [6.929, 6.045, 23.406], [3.866, 4.378, 21.383], [6.394, 4.443, 21.502], [4.061, 4.569, 17.736], [8.794, 9.579, 23.019], [1.206, 8.415, 22.256], [0.442, 6.309, 17.562], [5.221, 0.537, 17.831], [4.452, 0.604, 15.958], [8.698, 3.663, 19.175], [8.055, 7.679, 22.58], [7.332, 7.059, 17.858], [9.203, 2.728, 23.538], [9.822, 3.863, 17.498], [1.529, 2.804, 23.591], [1.63, 6.229, 23.47], [1.184, 0.812, 22.05], [0.328, 1.114, 17.022], [8.467, 7.921, 19.26], [7.503, 9.534, 18.469], [5.363, 2.735, 15.748], [10.291, 9.908, 21.457], [3.934, 7.848, 21.507], [1.879, 7.762, 17.781], [3.524, 3.458, 16.04], [6.218, 0.115, 23.796], [5.749, 5.788, 18.009], [4.999, 9.76, 20.089], [2.408, 9.966, 19.182], [7.032, 4.479, 18.552], [3.459, 8.19, 19.529], [1.088, 2.787, 18.112], [4.736, 6.198, 19.768], [7.966, 4.371, 22.904], [6.056, 0.615, 14.747], [6.497, 0.996, 21.492], [1.535, 4.819, 18.278], [2.565, 2.821, 19.66], [6.728, 2.81, 23.387], [9.359, 6.104, 22.916], [3.884, 0.998, 21.543], [4.085, 6.086, 23.427], [0.781, 9.764, 17.773], [2.759, 1.194, 23.189], [5.297, 2.272, 19.798], [0.289, 8.89, 14.194], [6.929, 7.683, 13.239], [0.078, 1.612, 13.65], [1.423, 6.708, 12.668], [6.58, 8.564, 16.494], [2.315, 9.826, 16.282], [1.477, 5.247, 14.235], [9.683, 7.928, 15.23], [1.608, 0.31, 14.383], [1.049, 8.468, 12.677], [5.545, 6.289, 16.034], [3.186, 1.668, 14.802], [3.781, 4.838, 14.535], [9.74, 2.844, 15.502], [7.956, 8.004, 14.785], [0.039, 2.613, 19.778], [5.314, 7.044, 13.621], [3.046, 7.025, 15.257], [3.269, 8.282, 16.479], [0.186, 8.175, 11.209]]}, "structure_after_r2SCAN": {"cell_angstrom": [10.5, 10.5, 29.0], "elements": "O O O Si O O O Si Si Si O O O O Si O O O O O O O O O O Si Si O O O Si Si O Si O O Si O O O Si Si Si O Si O O Si O O O O O O O O Si O Si O O Si Si O Si O Si Si O Si O O O Hf O O Hf O O Hf O O O Hf O O Hf Hf Hf O O Hf Hf O O O Hf Hf O O O O O O O Hf O Hf Hf Hf O O O O O O O Hf O O Hf O O Hf O Hf O O O Hf Hf O Hf O O O O O O O O Hf Hf O O Al O O Dy O Dy Al Dy Al O O O Dy O O O O Al O", "tags": "10011101101011011000001010011010111000100000101001110010001011000011011122122111111212222111221121222212211112121222111122112111111121211222212111111111111111111111", "positions_angstrom": [[4.459, 8.091, 17.619], [8.244, 7.063, 5.204], [1.873, 1.411, 7.023], [6.677, 2.813, 11.482], [9.91, 5.668, 11.171], [1.446, 3.166, 9.662], [1.326, 9.439, 7.292], [8.255, 5.504, 11.198], [10.363, 2.91, 9.564], [7.905, 9.722, 8.499], [7.827, 2.684, 14.641], [9.821, 8.393, 6.482], [7.733, 6.54, 12.253], [1.581, 3.571, 12.28], [4.308, 3.884, 6.412], [10.476, 6.474, 15.409], [5.958, 3.113, 10.03], [9.495, 9.501, 8.829], [7.973, 9.884, 5.288], [5.726, 4.216, 5.689], [7.394, 2.097, 5.556], [3.8, 10.243, 7.517], [10.056, 4.178, 13.538], [7.485, 3.846, 7.605], [7.656, 5.785, 9.664], [7.238, 3.66, 5.992], [0.405, 1.994, 6.772], [2.601, 1.42, 11.329], [7.831, 3.957, 11.573], [1.698, 5.361, 7.759], [4.468, 6.44, 14.584], [2.68, 9.256, 8.14], [3.673, 3.839, 10.626], [3.136, 10.395, 11.093], [10.017, 2.42, 11.1], [7.784, 0.582, 7.618], [1.443, 4.853, 6.228], [3.001, 4.612, 5.718], [5.836, 2.849, 12.884], [8.394, 4.509, 5.214], [8.338, 4.94, 8.463], [3.43, 1.327, 7.413], [1.965, 6.646, 8.698], [0.536, 7.417, 8.755], [6.399, 10.27, 11.203], [4.382, 4.26, 8.016], [9.468, 4.171, 9.284], [0.031, 8.687, 7.885], [7.431, 8.528, 7.461], [2.554, 9.711, 9.726], [6.832, 9.263, 12.328], [7.096, 1.246, 11.368], [0.649, 3.451, 6.136], [0.347, 5.81, 5.425], [6.922, 9.747, 9.745], [4.195, 2.248, 6.325], [9.213, 5.822, 5.74], [9.158, 5.789, 7.367], [6.337, 2.278, 14.354], [9.852, 1.128, 5.892], [1.956, 6.215, 10.25], [2.371, 2.982, 10.973], [8.248, 0.815, 6.065], [3.086, 7.684, 8.079], [8.273, 8.459, 6.045], [10.147, 2.132, 8.168], [0.621, 6.718, 11.102], [4.52, 3.308, 9.343], [3.798, 1.894, 8.885], [0.024, 2.979, 12.556], [2.36, 9.689, 12.397], [4.742, 10.379, 11.146], [9.196, 1.307, 21.287], [5.273, 10.143, 21.988], [8.026, 2.09, 18.558], [3.999, 3.001, 23.186], [5.472, 6.464, 21.675], [10.136, 9.823, 19.247], [9.528, 8.16, 20.929], [3.096, 5.037, 19.347], [1.511, 3.765, 15.731], [9.734, 6.465, 18.94], [2.075, 6.784, 20.019], [2.892, 8.026, 22.932], [9.867, 8.563, 16.843], [1.104, 4.677, 21.493], [5.366, 2.93, 21.645], [7.826, 1.264, 22.824], [0.435, 6.673, 21.475], [4.621, 9.255, 15.415], [3.045, 2.026, 17.22], [6.639, 0.864, 19.037], [2.652, 4.68, 22.795], [3.453, 9.981, 23.381], [8.974, 4.188, 21.003], [7.219, 7.407, 20.528], [0.034, 2.875, 21.752], [3.709, 1.336, 19.073], [6.072, 8.412, 22.477], [6.921, 6.251, 23.173], [3.858, 4.584, 21.15], [6.387, 4.649, 21.268], [4.077, 4.714, 17.525], [8.786, 9.785, 22.786], [1.198, 8.621, 22.023], [0.424, 6.458, 17.385], [5.221, 0.687, 17.605], [4.4, 0.698, 15.761], [8.712, 3.856, 18.956], [8.047, 7.885, 22.347], [7.315, 7.249, 17.654], [9.195, 2.934, 23.305], [9.837, 4.084, 17.295], [1.521, 3.01, 23.358], [1.623, 6.435, 23.236], [1.176, 1.018, 21.817], [0.322, 1.275, 16.812], [8.473, 8.105, 19.031], [7.496, 9.726, 18.28], [5.373, 2.826, 15.577], [10.284, 10.114, 21.224], [3.926, 8.054, 21.274], [1.874, 7.934, 17.566], [3.556, 3.582, 15.849], [6.21, 0.321, 23.563], [5.759, 5.958, 17.792], [4.978, 9.967, 19.86], [2.388, 10.153, 18.964], [7.042, 4.657, 18.332], [3.457, 8.377, 19.297], [1.115, 2.962, 17.898], [4.731, 6.392, 19.532], [7.958, 4.577, 22.671], [6.07, 0.687, 14.605], [6.489, 1.202, 21.259], [1.552, 5.001, 18.065], [2.57, 3.003, 19.433], [6.72, 3.016, 23.154], [9.351, 6.31, 22.683], [3.876, 1.204, 21.31], [4.077, 6.292, 23.194], [0.775, 9.929, 17.562], [2.752, 1.4, 22.956], [5.289, 2.462, 19.562], [0.238, 9.037, 14.096], [6.91, 7.752, 13.145], [0.03, 1.725, 13.585], [1.376, 6.823, 12.598], [6.549, 8.786, 16.325], [2.336, 9.993, 16.081], [1.456, 5.332, 14.116], [9.639, 8.048, 15.097], [1.606, 0.451, 14.192], [1.001, 8.56, 12.605], [5.536, 6.42, 15.821], [3.194, 1.799, 14.585], [3.771, 4.945, 14.338], [9.698, 2.942, 15.393], [7.917, 8.108, 14.675], [0.036, 2.804, 19.552], [5.27, 7.13, 13.401], [3.02, 7.123, 15.08], [3.248, 8.416, 16.26], [0.155, 8.267, 11.13]]}, "notes_on_the_results": {"known_limit": "Where our DFT code holds a lanthanide's 4f shell in the core, it uses pslibrary's PAW files with an added f projector. That projector was set by agreement with VASP, so a repeat in VASP isn't wholly independent. "}, "run_times": ["melt and quench of 2 cells with the learned potential PET-MAD, 64 runs (164 atoms): 2,225 to 6,183 s each on 4 vCPUs (AMD EPYC, Intel Xeon).", "r²SCAN relaxation in our DFT code, 128 runs (164 atoms): 113 to 864 s each on 16 vCPUs (AMD EPYC, Intel Xeon).", "HSE06 single point in our DFT code, 4 runs (164 atoms): 510 to 821 s each on 16 vCPUs (AMD EPYC, Intel Xeon)."]}